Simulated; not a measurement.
{"fragment": "CH2OH", "formula": "CH3O", "covered_by": "Cl*, 6 in the cell, or 6.0 a nm²", "face": "Rh(111)", "about": "Part of a network of reactions for the thermal atomic layer deposition of Rh on itself. The slab was cut from the crystal at rev-vdW-DF2's lattice (a = 3.811 Å), and is 6.6 Å thick, with its lowest 50% of atoms held. In rev-vdW-DF2's tests of this slab with Cl, CO and an adatom, a finer k-mesh than the energies' moved an energy of adsorption by up to 0.01 eV (0.6%), a wider cell (where the site was the same) by 0.04 eV (2.1%), and more held layers by 0.06 eV (3.0%), where the percentages are of those energies' mean size. The clean slab has no moment in rev-vdW-DF2, but r²SCAN+rVV10 has a magnetic state that is 3 meV an atom lower, which isn't used.", "method": "Plane-wave PAW DFT in our DFT code. rev-vdW-DF2 made the structures and vibrations, from starts that learned potentials proposed, and r²SCAN+rVV10, optB88-vdW and RPBE are single points on those structures. optB88-vdW is close kin to rev-vdW-DF2, so their agreement shows little. RPBE has no dispersion, so it binds large fragments too weakly, to the slab and to each other. A star marks what is adsorbed. Energies are electronic, with no zero-point energy unless they say so. PET-MAD ran with D3 dispersion. The slab is Rh64, with its lowest 32 atoms held, in a cell of 1.01 nm² by 22.5 Å, with a dipole correction. Its k-mesh is 2×2 shifted for structures and 3×3 shifted for energies, which are extrapolated from a Gaussian smearing of 0.2 eV. Each energy had a search for lower electronic states. rev-vdW-DF2's also tested for a magnet, and the other methods have spin only where it found one. In a bond or a structure the slab's atoms are marked (s) and the layer's (l), and z is from the slab's highest atom under the layer alone. Atoms count as bonded within 1.22 times the sum of their covalent radii plus 0.1 Å, and hollows of different stacking aren't told apart. Wavenumbers are with the slab held still, so by the reduced mass the stretch of a bond to one of its atoms is too low, by up to about half where that atom is much the lighter. The layer is held still too, so the stretch of a heavy atom's bond to one of its light atoms can be several times too low. The layer's copies are spectators, and whatever the equation names is added to them. Every structure has that same count, which stay whole on the slab but are arranged anew, and its energy is taken against the layer alone, as its own search arranged it, which needn't be the lowest way. What is added can squeeze the spectators into the rest of a small cell, which can cost more than on a wide face at this coverage. Only a metal atom that is added, bare or in a complex, may bond to spectators, and not if one of its ligands is their like. Any other bond to one counts as another species, and so as another step. Whether such a layer would form, or last at a process's temperature, isn't tested here.", "the_layer_alone_in_rev-vdW-DF2": {"copies_by_their_bonds": {"Cl to 3 Rh": 4, "Cl to 2 Rh": 2}}, "known_errors": ["Against 9 binding energies of H, O and small molecules on Ru, Rh and Ir, derived from measurements, the mean absolute error was 0.33 eV (29% of the mean size) in rev-vdW-DF2, 0.49 (43%) in r²SCAN+rVV10, 0.33 (29%) in optB88-vdW and 0.29 (25%) in RPBE. In rev-vdW-DF2, all of them were too strong. RPBE's error is mostly that of NH₃ and two alkanes, which it binds too weakly or not at all. In rev-vdW-DF2, 7 differences between them of over 0.2 eV (0.61 on average) were 25% off, and 100% had the right sign. So rev-vdW-DF2 missed our pass mark (0.2 eV and 25%, with differences under 50% off and 85% right in sign). Trends between faces are barely tested. No measured case had a halogen, a precursor or a large ligand, or was on Mo or a compound.", "That check is of clean faces. Among spectators only two values were checked, water's binding among O on Ru and CO's barrier to burning among O on Rh (with 0.44 of a layer, against the measured 0.5), and the mean absolute error was 0.18 eV (20% of the mean size) in rev-vdW-DF2, 0.33 (37%) in r²SCAN+rVV10, 0.18 (21%) in optB88-vdW and 0.27 (30%) in RPBE. These are too few for a pass.", "A lower arrangement may exist. A fragment that is no step's reactant has seldom had such a start.", "Of 161 random states and tops on covered faces, a search twice as long from another seed found one lower by over 0.1 eV for 29 (18%), by 1.12 eV at most, and only a higher one for 25. It found one for 1 of the 2 that had none.", "In 14 random cases with no spin in the narrower cells, VASP's r²SCAN+rVV10 gave the saddles' heights over their two ends within 0.008 eV of this program's on average (1.0% of their mean size), and 0.04 eV at worst."], "search": "The learned potential PET-MAD relaxed 72 starts, and then 32 changes to the lowest. Some were set aside, as it bonded to a spectator (18 starts). Another learned potential relaxed the lowest again. DFT relaxed 5 of the proposed structures.", "reaction": "CH4(g) + H2O(g) → CH2OH* + 1.5 H2(g)", "its_energy_eV": {"covered": {"rev-vdW-DF2": 0.92, "r²SCAN+rVV10": 0.92, "optB88-vdW": 0.83, "RPBE": 1.89, "range": "1.06 eV, 93% of their mean size (0.09 eV without RPBE)", "signs": "agree"}, "clean": {"rev-vdW-DF2": 0.9, "r²SCAN+rVV10": 0.87, "optB88-vdW": 0.87, "RPBE": 1.75}}, "rise_from_the_clean_face_eV": {"rev-vdW-DF2": 0.02, "r²SCAN+rVV10": 0.05, "optB88-vdW": -0.04, "RPBE": 0.14, "range": "0.18 eV, of values near zero (0.09 eV without RPBE)", "signs": "differ"}, "in_rev-vdW-DF2": {"bonded": "C to 1 Rh; O to 1 Rh", "bonded_on_the_clean_face": "C to 1 Rh; O to 1 Rh", "bonds_to_the_slab_Å": {"C1–Rh(s)": [2.08], "O4–Rh(s)": [2.17]}, "own_bonds_Å": {"C1–H2": 1.1, "C1–H3": 1.1, "C1–O4": 1.44, "O4–H5": 1.0}, "bader_charge_e": -0.02, "bader_charges_e": {"C1": 0.31, "H2": 0.06, "H3": 0.05, "O4": -1.02, "H5": 0.59}, "work_function_eV": {"the_layer_alone": 5.45, "with_it": 5.39}, "wavenumbers_cm-1": "151 179 218 322 495 651 790 865 1075 1128 1255 1397 2949 3034 3117", "to_the_nearest_spectators_Å": ["H5–Cl(l) 2.10", "H2–Cl(l) 2.93", "H3–Cl(l) 3.12"], "structure_Å": "C1 0.00 0.00 2.05; H2 -0.99 0.11 2.52; H3 0.62 -0.76 2.54; O4 0.65 1.29 2.08; H5 1.60 1.24 2.40; Rh(s) -0.35 -0.55 0.08; Rh(s) 0.96 1.73 -0.02; Cl(l) 3.58 1.94 2.35; Cl(l) -3.85 0.47 1.98; Cl(l) 3.58 -1.48 1.84"}, "run_times": ["a search for a fragment's layers with the learned potential PET-MAD (80 atoms): 1,320 s on 16 vCPUs (AMD EPYC).", "anneals by molecular dynamics, and relaxations with a learned potential, and not DFT (70 atoms): 82 s on one shared H100.", "relaxations with a learned potential, and not DFT, 2 runs (70 to 75 atoms): 1 to 2 s each on one shared H100.", "rev-vdW-DF2 relaxation of a slab in our DFT code, 9 runs (70 to 75 atoms): 43 to 333 s each on 16 vCPUs (AMD EPYC, Intel Xeon).", "rev-vdW-DF2 single point on a slab in our DFT code, with a search for lower electronic states, 3 runs (70 to 75 atoms): 22 to 214 s each on 16 vCPUs (AMD EPYC).", "a search for a fragment's poses with the learned potential PET-MAD (69 atoms): 173 s on 16 vCPUs (AMD EPYC).", "a search for a fragment's poses among spectators with the learned potential PET-MAD (75 atoms): 420 s on 16 vCPUs (Intel Xeon).", "r²SCAN+rVV10 single point on a slab in our DFT code, with a search for lower electronic states, 2 runs (70 to 75 atoms): 106 to 183 s each on 16 vCPUs (AMD EPYC).", "optB88-vdW single point on a slab in our DFT code, with a search for lower electronic states, 2 runs (70 to 75 atoms): 40 to 198 s each on 16 vCPUs (AMD EPYC, Intel Xeon).", "RPBE single point on a slab in our DFT code, with a search for lower electronic states, 2 runs (70 to 75 atoms): 27 to 40 s each on 16 vCPUs (AMD EPYC).", "rev-vdW-DF2 force constants of an adsorbate by finite differences in our DFT code (75 atoms): 368 s on 16 vCPUs (AMD EPYC)."]}